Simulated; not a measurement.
{"material": "rutile TiO₂ with 1 S for O in 16 formula units, stress-free", "wanted": "its permittivity, soft modes and gap, as a capacitor's dielectric", "series": ["rutile TiO₂ with n times 1 S for O, in the lowest arrangement found, stress-free: the share changes", "rutile TiO₂ with n times 1 S for O, with its cations in a quasi-random order, stress-free: the share changes"], "method": "Plane-wave PAW DFT in VASP 6.6.1 (a patched build, r10), at 0 K and without spin, in a neutral periodic cell, Ti₁₆O₃₁S. It has a cutoff of 600 eV, mostly the GW potentials, a correction for Pulay stress, and 8 k-points, moved a quarter of a step off Γ. The learned potential PET-MAD searched for distortions from 34 shaken starts, and PBEsol relaxed its lowest 2 minima and went on from the lowest. Each functional relaxed the atoms and the lattice itself, and went on downhill wherever a vibration at Γ was unstable, alone or with a strain, whose stiffness was taken from the learned potential. So only distortions with this cell's period were tried. Force constants are by central differences: along all 141 directions in PBEsol, and along the soft and polar ones (17 in r²SCAN+rVV10 and 18 in the LDA) in the others, with PBEsol's between the rest. Optical permittivities and Born charges are by perturbation theory, which VASP doesn't have for meta-GGAs. So each permittivity that is labelled r²SCAN+rVV10 has that functional's structure and forces, but PBEsol's optical part and Born charges on that structure. For fields of 1 MV/cm, the atoms are relaxed at fixed strain under the field's forces on their zero-field Born charges, with the symmetry that the field leaves. Gaps are on a finer mesh through Γ. A hybrid's is for the r²SCAN+rVV10 structure, as PBEsol's gap there plus the hybrid's change from it on a coarse mesh. The dielectric-dependent hybrid is PBE0 with its share of exact exchange set to 1 over PBEsol's mean optical permittivity there.", "definitions": "Permittivities are relative and at fixed strain, for one domain with classical ions at 0 K, and have no part from moving walls, hopping defects or carriers. a, b and c are the conventional axes of the ideal rutile structure, as this cell deforms them. Where it shears them, values along a, b and c are along the three perpendicular directions that lie nearest to them. A mean is a third of the trace. A numerical range is for every force constant being 0.1 eV/Å² stiffer or softer, and a permittivity is given as over a value where a direction that carries a dipole is too flat to resolve. The permittivity between two fields is the change in electric displacement over the change in field, each applied to the relaxed cell. An axis's soft mode is the lowest transverse vibration that gives at least a tenth of the ions' permittivity along it, or else the one that gives most. Where several give about a tenth, a slight change in the forces can change which that is. A negative frequency is an imaginary one. A polar distortion is one that allows a polarisation which the ions on their ideal sites wouldn't, and may be only a dopant's off-centring. Shifts are from the nearest ideal sites, less the anions' mean shift. Their polarisation has no part from the electrons, and includes that of the atoms that move around a dopant or vacancy, which isn't ferroelectricity. Space groups hold within 0.012 Å, and coordinations are Hoppe's effective ones. A cell's framework is the bonds of the cations on Ti's sites, up to 1.3 times each one's mean length. The cell counts as its phase while it keeps most of the ideal framework's bonds, gains few others, and keeps roughly its shape, so it may be tilted, distorted, or rebuilt around a dopant.", "known_errors": ["Against measurements, where the first method is judged by marks that were set beforehand. In these checks alone, a cell with any polar distortion counts as having a 1/ε of 0, since none of the measured crystals is ferroelectric.", "1/ε of rutile, anatase, SnO₂ and GeO₂ at room temperature, in r²SCAN+rVV10, PBEsol and the LDA: 7 values are off by a mean 27%, 31% and 21%, or with signs −23%, −31% and −19% (mark 20%). That misses.", "1/ε of rutile, titanates and BaZrO₃ under 50 K, in r²SCAN+rVV10, PBEsol and the LDA: 6 values are off by a mean 32%, 49% and 31%, or with signs −27%, −49% and −2.7% (mark 20%). That misses.", "1/ε between undoped oxides or their axes, in r²SCAN+rVV10, PBEsol and the LDA: 20 changes are off by 23%, 24% and 26% of their mean size (mark 50%); the sign is right in 20, 20 and 20 of 20 (mark 80%). That passes. Scored again afterwards, with each polar cell's own permittivity: 20 changes are off by 24%, 26% and 26% of their mean size; the sign is right in 20, 19 and 20 of 20.", "1/ε with doping or alloying, in rutile, perovskites and MgO, where Al in rutile has only a sign, in r²SCAN+rVV10, PBEsol and the LDA: 7 changes are off by 132%, 122% and 136% of their mean size (mark 50%); the sign is right in 8, 5 and 7 of 10 (mark 80%). That misses. Scored again afterwards, with each polar cell's own permittivity: 7 changes are off by 62%, 72% and 63% of their mean size; the sign is right in 8, 6 and 7 of 10.", "SrTiO₃'s permittivity between ±1 MV/cm at room temperature, from a fit that is probably extrapolated, and which of two directions in rutile a field lowers more, in r²SCAN+rVV10, PBEsol and the LDA: 1 value is off by 39%, 54% and 17%, or with signs 39%, 54% and 17% (mark 30%); the sign is right in 1, 1 and 1 of 1 (mark 100%). That misses.", "Undoped oxides' soft modes at room temperature, in r²SCAN+rVV10, PBEsol and the LDA: 11 values are off by a mean 17%, 27% and 15%, or with signs −14%, −27% and −9% (mark 15%). That misses.", "Undoped oxides' lattice constants at room temperature, in r²SCAN+rVV10, PBEsol and the LDA: 12 values are off by a mean 0.2%, 0.3% and 1.2%, or with signs −0.2%, −0.3% and −1.2% (mark 0.5%). That passes.", "Undoped oxides' optical permittivity, which for the first method is PBEsol's on its structure, in r²SCAN+rVV10, PBEsol and the LDA: 7 values are off by a mean 15%, 16% and 15%, or with signs 15%, 16% and 15% (mark 10%). That misses.", "Undoped oxides' gaps, mostly optical ones, in HSE06, the dielectric-dependent hybrid, r²SCAN+rVV10, PBEsol and the LDA: 18 values are off by a mean 8%, 6%, 29%, 42% and 40%, or with signs −2.6%, 3.0%, −29%, −42% and −40% (mark 10%); 11 changes are off by 38%, 20%, 38%, 48% and 43% of their mean size (mark 50%); the sign is right in 10, 11, 10, 9 and 10 of 11 (mark 80%). That passes.", "Undoped rutile TiO₂ is much too soft here. Its permittivity in r²SCAN+rVV10 is about 270 along a and 440 along c, against a measured 90 and 167 at room temperature, and 115 and 251 at 4 K (Samara and Peercy). So it probably turns polar too readily with strain or dopants. In PBEsol even the stress-free crystal distorts, by its vibration at (½, ½, ¼), which the real one doesn't.", "A ferroelectric cell's permittivity is that of one frozen domain. So a dopant or strain that makes it more polar can lower it here, and yet raise it at room temperature, by bringing the Curie point nearer. No such permittivity has a check against measurements.", "A finer k-mesh moved a soft mode's force constant by up to 0.1 eV/Å² in rutile, anatase and SrTiO₃, which is about 3% of a permittivity of 100, and 30% of one of 1,000. Equivalent axes can differ by as much. Four cases were repeated whole on finer meshes, which moved their gaps by under 1%.", "In the first 63 repeats in Quantum ESPRESSO, with other potentials, PBEsol's 1/ε differed by a median 3%. Soft crystals differed more: KTaO₃'s permittivity was about 330 here and 2,500 there, and BaO's 109 and 75.", "A doped cell is one arrangement, and not an average over them. So the arrangement, and the cell's shape, can decide the sign of a change, and of a trend with the share.", "The learned potential slightly favours polar forms. Of the first 135 cells that were searched again from another seed, two ended lower, by 1 and 4 meV per formula unit. "], "doubts": ["Some of these results are doubtful; see the notes after them."], "static_permittivity_along_a_b_c": {"r²SCAN+rVV10": [218, 218, 361], "PBEsol": [363, 363, 520], "LDA": [212, 212, 444]}, "mean_static_permittivity": {"r²SCAN+rVV10": 265, "PBEsol": 415, "LDA": 289}, "principal_static_permittivities": {"r²SCAN+rVV10": [45.0, 361, 391], "PBEsol": [40.0, 520, 690], "LDA": [57.2, 367, 444]}, "optical_permittivity_along_a_b_c": {"PBEsol on the r²SCAN+rVV10 structure": [7.41, 7.41, 9.24], "PBEsol": [7.29, 7.29, 9.18], "LDA": [7.63, 7.63, 9.45]}, "along c (the most polarisable axis in PBEsol)": {"static_permittivity's_numerical_range": {"r²SCAN+rVV10": [313, 435], "PBEsol": [415, 720], "LDA": [372, 560]}, "permittivity_between_fields_of_±1_MV_per_cm": {"r²SCAN+rVV10": 249, "PBEsol": 287, "LDA": 268}, "polarisation_gained_in_each_field_uC_per_cm2": {"r²SCAN+rVV10": [21.97, 21.97], "PBEsol": [25.35, 25.35], "LDA": [23.67, 23.67]}, "energy_stored_in_each_field_J_per_cm3": {"r²SCAN+rVV10": [9.6, 9.6], "PBEsol": [10.65, 10.65], "LDA": [10.01, 10.01]}}, "soft_mode_along_a_b_c_per_cm": {"r²SCAN+rVV10": [44, 44, 53], "PBEsol": [36, 36, 44], "LDA": [39, 39, 49]}, "its_share_of_the_ions'_permittivity": {"r²SCAN+rVV10": [0.41, 0.41, 0.55], "PBEsol": [0.7, 0.7, 0.67], "LDA": [0.51, 0.51, 0.66]}, "the_cell's_lowest_and_highest_optical_vibration_per_cm": {"PBEsol": [36, 807]}, "gap_eV": {"r²SCAN+rVV10": 1.56, "PBEsol": 1.32, "LDA": 1.23, "HSE06": 2.46, "dielectric-dependent hybrid": 2.23}, "dielectric-dependent_hybrid's_share_of_exact_exchange": 0.125, "space_group": {"r²SCAN+rVV10": "Fmm2, whose arrangement is itself polar", "PBEsol": "Fmm2, whose arrangement is itself polar", "LDA": "Fmm2, whose arrangement is itself polar"}, "a_b_c_A": {"r²SCAN+rVV10": [4.639, 4.639, 2.965], "PBEsol": [4.649, 4.649, 2.952], "LDA": [4.6, 4.6, 2.932]}, "angles_deg": {"r²SCAN+rVV10": [90.0, 90.0, 88.3], "PBEsol": [90.0, 90.0, 88.1], "LDA": [90.0, 90.0, 88.5]}, "volume_per_formula_unit_A3": {"r²SCAN+rVV10": 31.89, "PBEsol": 31.9, "LDA": 31.01}, "mean_polar_shift_of_Ti_along_a_b_c_A": {"r²SCAN+rVV10": [-0.014, -0.014, 0.0], "PBEsol": [-0.017, -0.017, 0.0], "LDA": [-0.009, -0.009, 0.0]}, "polarisation_of_the_ions'_shifts_by_formal_charges_uC_per_cm2": {"r²SCAN+rVV10": 4.1, "PBEsol": 4.8, "LDA": 2.7}, "what_explains_them_in_r²SCAN+rVV10": {"by_element": {"Ti": {"mean_bond_A": 1.952, "shortest_bond_A": 1.83, "coordination": 5.6, "largest_shift_A": 0.35, "mean_PBEsol_born_charge_along_a_b_c_e": [5.89, 5.89, 7.47]}, "O": {"largest_shift_A": 0.15, "mean_PBEsol_born_charge_along_a_b_c_e": [-2.98, -2.98, -3.77]}, "S": {"largest_shift_A": 0.07, "mean_PBEsol_born_charge_along_a_b_c_e": [-2.03, -2.03, -2.73]}}, "framework's_bonds": {"ideal": 96, "lost": 0, "new": 0}, "valence_edge": {"over_the_mean_potential_at_the_oxygen_cores_eV": 123.53, "elements'_shares": {"O": 0.53, "S": 0.28, "Ti": 0.19}}, "conduction_edge": {"over_the_mean_potential_at_the_oxygen_cores_eV": 125.09, "elements'_shares": {"Ti": 0.96}}}, "changes": {"from": "rutile TiO₂, stress-free", "1000 over the mean static permittivity": {"r²SCAN+rVV10": 0.7, "PBEsol": 0.3, "LDA": -0.6, "methods_agree_on_the_sign": "no"}, "the permittivity between fields of ±1 MV/cm along the most polarisable axis": {"r²SCAN+rVV10": -55.0, "PBEsol": -128.0, "LDA": -4.0, "methods_agree_on_the_sign": "too close to tell"}, "the gap, in eV": {"r²SCAN+rVV10": -0.65, "PBEsol": -0.55, "LDA": -0.61, "HSE06": -0.94, "dielectric-dependent hybrid": -0.77, "methods_agree_on_the_sign": "yes"}}, "r²SCAN+rVV10_structure": {"cell_A": [[4.707, 4.707, 5.93], [4.707, 4.707, -5.929], [-4.57, 4.57, -5.93]], "fractional_positions": {"Ti": "0.1448 0.4020 0.0000; 0.9741 0.9741 0.0000; 0.4020 0.1448 0.0000; 0.1190 0.8698 0.4999; 0.9930 0.4891 0.5038; 0.3697 0.6191 0.4999; 0.2416 0.2416 0.5000; 0.6191 0.3697 0.5001; 0.4891 0.9930 0.4962; 0.8698 0.1190 0.5001; 0.2576 0.7629 0.0000; 0.6158 0.8740 0.0000; 0.5093 0.5093 0.0000; 0.8740 0.6158 0.0000; 0.7629 0.2576 0.0000; 0.7416 0.7416 0.5000", "O": "0.0991 0.0991 0.5000; 0.2347 0.2847 0.6933; 0.4716 0.0235 0.6943; 0.0235 0.4716 0.3057; 0.0871 0.6096 0.0000; 0.2847 0.2347 0.3067; 0.3554 0.3554 0.0000; 0.6096 0.0871 0.0000; 0.0218 0.9651 0.8051; 0.2769 0.7235 0.8057; 0.1562 0.6555 0.5007; 0.3462 0.8532 0.4929; 0.5292 0.4711 0.8057; 0.2167 0.7702 0.1949; 0.4060 0.4060 0.5000; 0.5991 0.5991 0.5000; 0.7702 0.2167 0.8051; 0.4711 0.5292 0.1943; 0.6555 0.1562 0.4993; 0.8532 0.3462 0.5071; 0.7235 0.2769 0.1943; 0.9651 0.0218 0.1949; 0.7179 0.7773 0.6943; 0.9780 0.5414 0.6933; 0.5414 0.9780 0.3067; 0.4020 0.9041 0.0000; 0.7773 0.7179 0.3057; 0.6492 0.6492 0.0000; 0.8366 0.8366 0.0000; 0.9041 0.4020 0.0000; 0.9060 0.9060 0.5000", "S": "0.1475 0.1475 0.0000"}}, "notes_on_the_results": {"doubts": ["In PBEsol and the LDA a vibration that carries a dipole is so soft that the static permittivity along c (the most polarisable axis in PBEsol) is uncertain by more than 20%.", "In r²SCAN+rVV10, PBEsol and the LDA the cell is polar, so its permittivity may be a frozen ferroelectric's, and far from that at room temperature."]}, "run_times": ["a search with the learned potential PET-MAD, 3 runs (48 atoms): 122 to 378 s each on 16 vCPUs (AMD EPYC).", "PBEsol relaxation in VASP, 8 runs (48 atoms): 186 to 1,301 s each on 32 vCPUs (AMD EPYC, Intel Xeon).", "PBEsol forces on displaced atoms in VASP, 18 runs (48 atoms): 1,577 to 3,843 s each on 32 vCPUs (AMD EPYC, Intel Xeon).", "r²SCAN+rVV10 relaxation in VASP, 4 runs (48 atoms): 556 to 1,511 s each on 32 vCPUs (AMD EPYC).", "PBEsol permittivity and Born charges by perturbation theory in VASP, 3 runs (48 atoms): 1,969 to 5,832 s each on 32 vCPUs (AMD EPYC).", "r²SCAN+rVV10 forces on displaced atoms in VASP, 14 runs (48 atoms): 665 to 1,765 s each on 32 vCPUs (AMD EPYC, Intel Xeon).", "r²SCAN+rVV10 relaxation under constant forces in VASP, 2 runs (48 atoms): 1,755 to 3,038 s each on 32 vCPUs (AMD EPYC).", "r²SCAN+rVV10 levels on a fine mesh in VASP (48 atoms): 1,549 s on 32 vCPUs (AMD EPYC).", "PBEsol relaxation under constant forces in VASP (48 atoms): 1,270 s on 32 vCPUs (AMD EPYC).", "PBEsol levels on a fine mesh in VASP, 4 runs (48 atoms): 797 to 1,115 s each on 32 vCPUs (AMD EPYC).", "LDA relaxation in VASP, 3 runs (48 atoms): 258 to 1,087 s each on 32 vCPUs (AMD EPYC).", "LDA forces on displaced atoms in VASP, 6 runs (48 atoms): 204 to 3,434 s each on 32 vCPUs (AMD EPYC, Intel Xeon).", "LDA permittivity and Born charges by perturbation theory in VASP (48 atoms): 2,895 s on 32 vCPUs (AMD EPYC).", "LDA relaxation under constant forces in VASP (48 atoms): 777 s on 32 vCPUs (Intel Xeon).", "LDA levels on a fine mesh in VASP (48 atoms): 865 s on 32 vCPUs (AMD EPYC).", "HSE06 single point in VASP, 3 runs (48 atoms): 1,131 to 1,927 s each on 32 vCPUs (AMD EPYC).", "dielectric-dependent hybrid single point in VASP (48 atoms): 1,192 s on 32 vCPUs (AMD EPYC)."]}